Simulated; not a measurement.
{"formula": "CsAuCl3", "space_group": "I4/mmm", "property": "an insulator's gap by GW with its levels iterated, and r²SCAN's screening held", "method": {"name": "evGW₀, starting from the crystal as relaxed in r²SCAN+rVV10", "program": "VASP 6.6.1; our DFT code", "as_run": ["evGW₀, by VASP on top of our DFT code's G₀W₀, on the structure that r²SCAN+rVV10 relaxed in our DFT code, without spin–orbit coupling or phonons. The levels in G are iterated, while the orbitals and the screening stay r²SCAN's."], "by_quantity": ["band gap, least direct gap: evGW₀"], "in_general": "The quasiparticle levels are put back into the Green's function until they reproduce themselves, while the orbitals and the screening stay r²SCAN's. That suits s and p semiconductors, and fails where r²SCAN's bands are poor. Spin–orbit coupling and phonons are left out. On nine simple solids it missed measured gaps, with phonons' effect removed, by 0.1 eV on average and 0.4 at worst. Our DFT code calculates the first step and VASP the further cycles. Our own scripts extrapolate the first step in plane waves and k-points, add the cycles' change, and interpolate onto denser bands."}, "notes": ["evGW₀, by VASP on top of our DFT code's G₀W₀, on the structure that r²SCAN+rVV10 relaxed in our DFT code, without spin–orbit coupling or phonons. The levels in G are iterated, while the orbitals and the screening stay r²SCAN's."], "values": {"band_gap_by_evGW₀_in_eV": 1.31, "least_direct_gap_by_evGW₀_in_eV": 1.35}, "structure": {"cell": {"a": 7.342, "c": 10.799}, "sites": [["Cs", "4d", 0, 0.5, 0.25], ["Au", "2a", 0, 0, 0], ["Au", "2b", 0, 0, 0.5], ["Cl", "4e", 0, 0, 0.2143], ["Cl", "8h", 0.2744, 0.2744, 0]], "relaxed_in": "r²SCAN+rVV10", "starting_structure": "a measured one from the Crystallography Open Database"}, "notes_on_the_results": {"notes": ["Band gap by evGW₀: 1.31 eV, indirect, from a point near k = (0.4, 0, 0) to a point near k = (0.5, 0, 0.17). At their nearest, the two edges' k-points lie 0.13 Å⁻¹ apart. The least direct gap is 1.35 eV, at a point near k = (0.46, 0, 0). Here k is in the reciprocal axes of the conventional cell.", "Between the two edge states r²SCAN gives a gap of 0.55 eV, one step of GW from it gives 1.14 and evGW₀ gives 1.31.", "One step keeps only the share Z of the correction, 0.69 at the top and 0.69 at the bottom, and iterating the levels restores part of the rest.", "Convergence: the first step is our DFT code's, extrapolated in its k-mesh and basis, with a remainder that is fitted to higher cutoffs in small cells. What the cycles add to it is VASP's, on 8 k-points with the screening cut off at 100 eV. The numerical error is about ±0.16 eV, its largest part from the first step's extrapolations."], "on_the_method": {"caveats": ["The numerical error is about ±0.16 eV, its largest part from the first step's extrapolations."], "uncertainty_of_the_calculation": {"band gap": "0.16 eV"}}}, "run_times": {"this_calculation": ["Our DFT code, G₀W₀@r²SCAN quasiparticle energies with their ground state, 4 runs (10 atoms): from 14 s (4 k-points, 710 bands, 100 eV screening cutoff) to 2.0 min (4 k-points, 1,450 bands, 165 eV screening cutoff) on 4 vCPUs (Intel Xeon), summing to 3.7 min.", "Our DFT code, G₀W₀@r²SCAN quasiparticle energies with their ground state, 2 runs (10 atoms): 32 s (4×4×4 k-mesh, 710 bands, 100 eV screening cutoff) and 46 s (4 k-points, 2,820 bands, 260 eV screening cutoff) on 16 vCPUs.", "Our DFT code, G₀W₀@r²SCAN quasiparticle energies with their ground state (10 atoms, 128 k-points, 710 bands, 100 eV screening cutoff): 31 s on 60 vCPUs (AMD EPYC).", "Our DFT code, r²SCAN+rVV10 single point with band energies, 2 runs (10 atoms, 75 k-points): 8 s (bands at 6 k-points) and 8 s (bands at 11 k-points) on 4 vCPUs (Intel Xeon).", "Our DFT code, r²SCAN single point, 2 runs (10 atoms): 6 s (3×3×3 k-mesh) and 9 s (5×5×5 k-mesh) on 4 vCPUs.", "Our DFT code, r²SCAN single point with band energies, 3 runs (10 atoms, 75 k-points): from 8 s (bands at 24 k-points) to 17 s (bands at 62 k-points) on 4 vCPUs, summing to 33 s.", "Our DFT code, r²SCAN+SOC single point with band energies (10 atoms, 75 k-points, with a search for the band edges over many further k-points): 11 s on 16 vCPUs (AMD EPYC)."]}}